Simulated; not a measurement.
{"formula": "Sr5Al2Si7", "space_group": "C2/m", "property": "relaxed structure and formation energy", "method": {"name": "r²SCAN", "program": "dft", "known_error": "On alloys and other crystals with few anions or none in our tests, it missed measured formation enthalpies by 0.05 eV per atom and volumes by 1.5% on average. Its competing phases and elements may have used any of our builds. Put on one zero, their energies agreed within 0.13 meV per atom in nine of ten, but about one magnetic run in fifty ended in another state."}, "notes": ["The hull is built from a list of measured and predicted phases of these elements, in the same method. Most of those were relaxed by a learned potential and then loosely by DFT, which in a few left the potential's cell as it was.", "The states at the Fermi level are averaged over about 0.1 eV.", "A label such as Sr1 counts that element's sites, in the structure's order.", "The formation energy is relative to fcc Sr (ferromagnetic in r²SCAN, unlike the real metal; the moments lower that metal by about 8 meV per Sr atom), fcc Al and diamond Si.", "Our list of phases has no other structure of this formula, so none was compared."], "structure": {"cell": {"a": 8.232, "b": 9.822, "c": 17.792, "beta": 103.37}, "sites": [["Sr", "4g", 0, 0.2082, 0], ["Sr", "4h", 0, 0.252, 0.5], ["Sr", "4i", 0.2532, 0, 0.8573], ["Sr", "8j", 0.1548, 0.2228, 0.2858], ["Al", "4i", 0.2751, 0, 0.5714], ["Al", "4i", 0.4323, 0, 0.2346], ["Si", "4i", 0.0821, 0, 0.656], ["Si", "4i", 0.1464, 0, 0.1415], ["Si", "4i", 0.1972, 0, 0.4302], ["Si", "4i", 0.3216, 0, 0.0472], ["Si", "4i", 0.4298, 0, 0.3701], ["Si", "8j", 0.1486, 0.3129, 0.8606]], "relaxed_in": "r²SCAN", "before_relaxation": {"source": "a guess, made by putting other elements into a known structure and scaling its cell", "space_group": "C2/m", "cell": {"a": 8.267, "b": 9.88, "c": 17.637, "beta": 103.51}, "sites": [["Sr", "4g", 0, 0.2095, 0], ["Sr", "4h", 0, 0.2513, 0.5], ["Sr", "4i", 0.2605, 0, 0.8561], ["Sr", "8j", 0.1529, 0.2226, 0.2894], ["Al", "4i", 0.2756, 0, 0.5716], ["Al", "4i", 0.423, 0, 0.2331], ["Si", "4i", 0.0849, 0, 0.6519], ["Si", "4i", 0.1413, 0, 0.1442], ["Si", "4i", 0.2051, 0, 0.4337], ["Si", "4i", 0.3193, 0, 0.0476], ["Si", "4i", 0.4405, 0, 0.3677], ["Si", "8j", 0.1481, 0.3149, 0.8576]]}}, "values": {"formation_energy_eV_per_atom": -0.438, "energy_above_hull_meV_per_atom": 22, "cohesive_energy_eV_per_atom": 3.93, "band_gap_eV": 0.0, "states_at_fermi_level_per_eV_per_atom": 0.31, "unenhanced_sommerfeld_coefficient_mJ_per_K2_per_mol_of_atoms": 0.73, "density_g_per_cm3": 3.27, "volume_Å3_per_atom": 24.99, "magnetic_order": "none", "dimensions_of_bonding": 3, "is_polar": false, "nearest_neighbours_Å": {"Si–Si": 2.4, "Al–Si": 2.41, "Sr–Si": 3.18}, "neighbours": {"Sr1": "10 Si at 3.18 to 3.41 Å", "Sr2": "8 Si at 3.32 to 3.66 Å, 4 Al (2 at 3.40 and 2 at 3.47 Å) and 6 Sr (2 at 4.12, 2 at 4.20 and 2 at 4.30 Å)", "Sr3": "8 Si at 3.20 to 3.73 Å, 1 Al at 3.37 Å and 2 Sr at 3.92 Å", "Sr4": "8 Si at 3.25 to 3.79 Å, 3 Al (1 at 3.29, 1 at 3.44 and 1 at 3.68 Å) and 1 Sr at 3.92 Å", "Al1": "3 Si (1 at 2.41, 1 at 2.43 and 1 at 2.44 Å) and 6 Sr (2 at 3.40, 2 at 3.47 and 2 at 3.68 Å)", "Al2": "4 Si (1 at 2.42, 2 at 2.48 and 1 at 2.55 Å) and 5 Sr (2 at 3.29, 1 at 3.37 and 2 at 3.44 Å) [1 more Si at 3.25 Å]", "Si1": "1 Al at 2.43 Å, 1 Si at 2.45 Å (Al–Si–Si 105°) and 7 Sr at 3.26 to 3.66 Å", "Si2": "3 Si (1 at 2.45 and 2 at 2.50 Å), 1 Al at 2.55 Å and 5 Sr (2 at 3.25, 1 at 3.29 and 2 at 3.36 Å)", "Si3": "2 Si at 2.40 and 2.45 Å, 1 Al at 2.44 Å and 6 Sr (2 at 3.33, 2 at 3.35 and 2 at 3.50 Å)", "Si4": "3 Si (2 at 2.44 and 1 at 2.45 Å), 1 Al at 3.25 Å and 6 Sr (3 at 3.30, 2 at 3.41 and 1 at 3.52 Å)", "Si5": "1 Si at 2.40 Å, 2 Al at 2.41 and 2.42 Å and 6 Sr (2 at 3.25, 2 at 3.32 and 2 at 3.79 Å)", "Si6": "2 Si at 2.44 and 2.50 Å, 1 Al at 2.48 Å and 6 Sr at 3.18 to 3.73 Å [1 more Si at 3.68 Å]"}, "shortest_distances_of_other_pairs_Å": {"Al–Al": 3.72}, "lowest_mixture_of_other_formulas": [{"formula": "SrSi2", "space_group": "P4_132", "share_of_atoms": 0.429, "formation_energy_eV_per_atom": -0.424, "structure_is_from": "the Materials Project"}, {"formula": "SrAlSi", "space_group": "P-6m2", "share_of_atoms": 0.429, "formation_energy_eV_per_atom": -0.466, "structure_is_from": "the Materials Project"}, {"formula": "SrSi", "space_group": "Cmcm", "share_of_atoms": 0.143, "formation_energy_eV_per_atom": -0.547, "structure_is_from": "the Materials Project"}], "energy_above_that_mixture_meV_per_atom": 22}, "notes_on_the_results": {"notes": ["DFT reaches this structure both by itself and after a learned potential has taken the relaxation's first steps. No distortion of lower symmetry was looked for, except any that an order of spins or orbitals brings, so the crystal may be unstable against one.", "No moments survive from a start with parallel spins."]}, "run_times": {"relaxation_and_ground_state": ["The learned potential PET-MAD, first guess at the structure, which DFT may not use (28 atoms): 14 s on 4 vCPUs (AMD EPYC).", "r²SCAN single point, 5 runs (28 atoms): from 5 s (50 k-points, light settings) to 16 s (18 k-points, spin-polarised) on 16 vCPUs (AMD EPYC), summing to 57 s.", "r²SCAN relaxation, 2 runs (28 atoms, 6 steps): 9 s (24 k-points) and 13 s (60 k-points) on 16 vCPUs (AMD EPYC).", "r²SCAN single point with band energies (28 atoms, 75 k-points, bands at 116 k-points): 24 s on 16 vCPUs (AMD EPYC).", "Together these used 28 vCPU-minutes."]}}